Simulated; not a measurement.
{"pair": "Mn–Cu", "atomic_numbers": [25, 29], "series": ["Short-range repulsion between Mn and another atom", "Short-range repulsion between Cu and another atom"], "about": "The energy of two neutral atoms as they're pushed together, over that of the separate atoms in the same method. It sets how an ion scatters and slows in plasma etching, sputtering and implantation. Each value is that of the lowest electronic state found with the nuclei at rest. A real collision can be too fast to stay in that state, and can eject electrons, and in a solid the neighbours change the last few eV.", "method": "All-electron calculations in PySCF, spin-unrestricted, with scalar relativity (spin-free X2C), Gaussian nuclei, density fitting and no spin–orbit coupling. The basis is Dyall's uncontracted all-electron triple-zeta one, to which we added even-tempered diffuse functions, and d and f functions in its gaps. It has no counterpoise correction. Of the functionals, r²SCAN is the main one, and only ωB97M-V has a term for dispersion.", "search": "At each distance r²SCAN searched the spins and the numbers of filled σ, π, δ and φ orbitals, in the like double-zeta basis, with real orbitals and the symmetry C2v. It moved one electron at a time, tried the neighbouring distances' configurations and orbitals, and tried opposite spins on the two atoms. The other methods ranked up to twelve of its configurations within 2 eV of its lowest, in that basis. Its own lowest few and each of theirs were then run in the triple-zeta basis, where each method gives its lowest. They all start from r²SCAN's orbitals, so they can miss a state that it puts higher or lacks, as where Hartree–Fock would part the two spins further, or slide into another of the same symmetry. No solution's stability was tested, so one may be a saddle point, and too high. For each free atom, up to eight within 2 eV were run in every method. A d-block atom was also run from every high-spin filling of its s and d orbitals, and of their hybrids. Under about 100 eV, Hartree–Fock then made a like search of its own for the pair, and gives the lower of its two results. MP2 and CCSD(T) weren't run on that search's states.", "correlated_methods": "CCSD(T) is unrestricted MP2 in the triple-zeta basis, plus the difference between CCSD(T) and MP2 in the double-zeta one, without its highest empty orbitals. For the pair it's the lowest over the configurations that are lowest in r²SCAN, ωB97M-V or MP2. A run with an amplitude over 0.6 has broken down, and isn't counted, for the pair or for an atom. CCSD(T) also needs the same Hartree–Fock determinant in both bases. So under 100 eV it isn't given where a jump in the difference between their MP2 correlation energies suggests otherwise, as at about 0.2% of points. MP2 and CCSD(T) correlate the outer 34 of the 54 electrons, and are given only at distances where a gap still lies between those and the rest. In MP2 tests of four heavy pairs that freeze shallow shells, that raised the repulsion by up to 4% at 20 to 110 eV, and by up to 16% at a few eV.", "formulas": "ZBL, Kr–C and Molière aren't calculations of this pair. They're the general screened Coulomb formulas that simulators of sputtering and implantation use, with the last two on Firsov's screening length, as in SDTrimSP's manual (Mutzke et al., report IPP 2019-02).", "numerical_checks": "A sample of 89 pairs was searched again, about twice as widely. Atoms with open d shells are the hardest to search, and there is one such atom in 39 of those pairs, and two in 14. Of the sample's 1845 distances, the second search was over 0.05 eV lower at 5 (at worst by 0.08 eV, for Mg–La at 2.2 Å, or 4% of its energy of 2.11 eV), and the first at 4 (at worst by 0.12 eV, for Br–Zr at 2 Å, or 7.1% of its energy of -1.67 eV). At 24 test geometries of 12 pairs, a much finer grid, exact integrals on the same density, and dropping fewer nearly dependent functions each moved r²SCAN's repulsion by at most 0.004 eV, and at most 0.7%.", "lab_check": "This sort of pair hasn't been checked against measurements, which we have only for pairs of noble gases. Pairs of noble gases missed our check against 26 curves of 14 pairs, which were fitted to the scattering of fast beams between 1954 and 1974, and mostly come from one review (Leonas, Sov. Phys. Usp. 15, 266 (1973)). At the middles of those curves, from 0.4 to 78 eV, r²SCAN's closest approach is off by a mean 5.4% (the mark was 5%, the signed mean is +3.7% and the worst 13%), CCSD(T)'s by 5.4% and the ZBL formula's by 9.7%. In its changes between pairs, of a mean 0.61 Å, r²SCAN is off by 21% (the mark was a third), with the right sign in 219 of the 222 over 0.1 Å.", "doubts": ["Some of these results are doubtful; see the notes after them."], "free_atoms_in_r²SCAN": {"Mn": {"spin": 5, "highest_filled_level_eV": -4.55}, "Cu": {"spin": 1, "highest_filled_level_eV": -4.91}}, "energies_eV": [{"distance_Å": 0.25, "r²SCAN": 7803.1, "LDA": 7786.2, "PBE0": 7799.2, "ωB97M-V": 7803.6, "Hartree–Fock": 7805.5, "MP2": 7807.7, "CCSD(T)": 7805.7, "ZBL": 7917.4, "Kr–C": 7968.5, "Molière": 7911.4}, {"distance_Å": 0.3, "r²SCAN": 5042.0, "LDA": 5027.6, "PBE0": 5039.6, "ωB97M-V": 5043.1, "Hartree–Fock": 5046.7, "MP2": 5046.8, "CCSD(T)": 5044.9, "ZBL": 5162.5, "Kr–C": 5248.6, "Molière": 5374.7}, {"distance_Å": 0.35, "r²SCAN": 3440.9, "LDA": 3429.0, "PBE0": 3439.0, "ωB97M-V": 3442.2, "Hartree–Fock": 3445.6, "MP2": 3445.7, "CCSD(T)": 3444.3, "ZBL": 3511.4, "Kr–C": 3598.5, "Molière": 3822.4}, {"distance_Å": 0.4, "r²SCAN": 2431.7, "LDA": 2422.0, "PBE0": 2430.7, "ωB97M-V": 2433.1, "Hartree–Fock": 2437.8, "MP2": 2436.0, "CCSD(T)": 2435.1, "ZBL": 2468.6, "Kr–C": 2543.4, "Molière": 2808.4}, {"distance_Å": 0.45, "r²SCAN": 1673.1, "LDA": 1665.8, "PBE0": 1671.7, "ωB97M-V": 1674.0, "Hartree–Fock": 1674.2, "MP2": 1675.8, "CCSD(T)": 1674.3, "ZBL": 1782.3, "Kr–C": 1841.9, "Molière": 2112.8}, {"distance_Å": 0.5, "r²SCAN": 1168.7, "LDA": 1163.1, "PBE0": 1168.0, "ωB97M-V": 1170.0, "Hartree–Fock": 1169.5, "MP2": 1171.2, "CCSD(T)": 1169.8, "ZBL": 1315.2, "Kr–C": 1361.0, "Molière": 1617.8}, {"distance_Å": 0.6, "r²SCAN": 606.4, "LDA": 602.5, "PBE0": 606.2, "ωB97M-V": 607.7, "Hartree–Fock": 607.1, "MP2": 608.2, "CCSD(T)": 607.4, "ZBL": 754.0, "Kr–C": 780.2, "Molière": 984.4}, {"distance_Å": 0.7, "r²SCAN": 339.6, "LDA": 336.8, "PBE0": 339.7, "ωB97M-V": 341.0, "Hartree–Fock": 342.0, "MP2": 341.1, "CCSD(T)": 340.8, "ZBL": 455.4, "Kr–C": 470.6, "Molière": 619.7}, {"distance_Å": 0.8, "r²SCAN": 201.3, "LDA": 198.8, "PBE0": 201.8, "ωB97M-V": 202.7, "Hartree–Fock": 205.4, "MP2": 202.4, "CCSD(T)": 202.8, "ZBL": 285.9, "Kr–C": 295.1, "Molière": 399.1}, {"distance_Å": 0.9, "r²SCAN": 122.6, "LDA": 120.1, "PBE0": 123.3, "ωB97M-V": 124.0, "Hartree–Fock": 128.6, "MP2": 123.1, "CCSD(T)": 124.3, "ZBL": 184.9, "Kr–C": 190.6, "Molière": 261.4}, {"distance_Å": 1.0, "r²SCAN": 75.5, "LDA": 72.88, "PBE0": 76.55, "ωB97M-V": 77.06, "Hartree–Fock": 83.14, "MP2": 75.94, "CCSD(T)": 77.43, "ZBL": 122.5, "Kr–C": 126.0, "Molière": 173.4}, {"distance_Å": 1.1, "r²SCAN": 47.09, "LDA": 44.41, "PBE0": 48.32, "ωB97M-V": 48.7, "Hartree–Fock": 54.82, "MP2": 46.69, "CCSD(T)": 49.05, "ZBL": 82.87, "Kr–C": 84.74, "Molière": 116.2}, {"distance_Å": 1.2, "r²SCAN": 29.4, "LDA": 27.44, "PBE0": 30.82, "ωB97M-V": 31.26, "Hartree–Fock": 36.69, "MP2": 30.38, "CCSD(T)": 31.47, "ZBL": 57.08, "Kr–C": 57.79, "Molière": 78.54}, {"distance_Å": 1.3, "r²SCAN": 18.57, "LDA": 16.78, "PBE0": 20.03, "ωB97M-V": 20.45, "Hartree–Fock": 24.2, "MP2": 20.22, "CCSD(T)": 20.61, "ZBL": 39.95, "Kr–C": 39.85, "Molière": 53.45}, {"distance_Å": 1.4, "r²SCAN": 11.29, "LDA": 10.06, "PBE0": 12.48, "ωB97M-V": 12.96, "Hartree–Fock": 16.1, "MP2": 12.78, "CCSD(T)": 12.9, "ZBL": 28.38, "Kr–C": 27.72, "Molière": 36.59}, {"distance_Å": 1.5, "r²SCAN": 6.497, "LDA": 5.427, "PBE0": 7.633, "ωB97M-V": 8.094, "Hartree–Fock": 10.9, "MP2": 7.968, "CCSD(T)": 8.011, "ZBL": 20.44, "Kr–C": 19.42, "Molière": 25.18}, {"distance_Å": 1.6, "r²SCAN": 3.418, "LDA": 2.486, "PBE0": 4.493, "ωB97M-V": 4.939, "Hartree–Fock": 7.463, "MP2": 4.81, "CCSD(T)": 4.841, "ZBL": 14.91, "Kr–C": 13.68, "Molière": 17.4}, {"distance_Å": 1.8, "r²SCAN": 0.103, "LDA": -0.598, "PBE0": 1.046, "ωB97M-V": 1.459, "Hartree–Fock": 3.498, "MP2": 1.248, "CCSD(T)": 1.339, "ZBL": 8.201, "Kr–C": 6.886, "Molière": 8.409}, {"distance_Å": 2.0, "r²SCAN": -1.269, "LDA": -1.789, "PBE0": -0.463, "ωB97M-V": -0.089, "Hartree–Fock": 1.543, "MP2": -0.361, "CCSD(T)": -0.218, "ZBL": 4.691, "Kr–C": 3.516, "Molière": 4.114}, {"distance_Å": 2.2, "r²SCAN": -1.743, "LDA": -2.123, "PBE0": -1.063, "ωB97M-V": -0.729, "Hartree–Fock": 0.574, "MP2": -0.997, "CCSD(T)": -0.849, "ZBL": 2.77, "Kr–C": 1.815, "Molière": 2.033}], "closest_approach": {"about": "The turning point of a head-on collision with that energy in the centre-of-mass frame, by interpolating each method's energies.", "values": [{"energy_eV": 1, "distance_Å": {"r²SCAN": 1.726, "LDA": 1.674, "PBE0": 1.804, "ωB97M-V": 1.844, "Hartree–Fock": 2.092, "MP2": 1.822, "CCSD(T)": 1.832, "ZBL": 2.615, "Kr–C": 2.383, "Molière": 2.404}, "formulas'_errors_in_%_of_r²SCAN's_distance": {"ZBL": 51.5, "Kr–C": 38.1, "Molière": 39.3}, "of_the_methods_but_Hartree–Fock": {"spread_in_%_of_r²SCAN's_distance": 9.8, "against_ZBL": "all stop the atoms closer together"}}, {"energy_eV": 3, "distance_Å": {"r²SCAN": 1.618, "LDA": 1.579, "PBE0": 1.667, "ωB97M-V": 1.691, "Hartree–Fock": 1.839, "MP2": 1.682, "CCSD(T)": 1.685, "ZBL": 2.169, "Kr–C": 2.048, "Molière": 2.089}, "formulas'_errors_in_%_of_r²SCAN's_distance": {"ZBL": 34.1, "Kr–C": 26.6, "Molière": 29.1}, "of_the_methods_but_Hartree–Fock": {"spread_in_%_of_r²SCAN's_distance": 6.9, "against_ZBL": "all stop the atoms closer together"}}, {"energy_eV": 10, "distance_Å": {"r²SCAN": 1.423, "LDA": 1.401, "PBE0": 1.446, "ωB97M-V": 1.456, "Hartree–Fock": 1.523, "MP2": 1.452, "CCSD(T)": 1.454, "ZBL": 1.732, "Kr–C": 1.691, "Molière": 1.752}, "formulas'_errors_in_%_of_r²SCAN's_distance": {"ZBL": 21.7, "Kr–C": 18.8, "Molière": 23.1}, "of_the_methods_but_Hartree–Fock": {"spread_in_%_of_r²SCAN's_distance": 3.8, "against_ZBL": "all stop the atoms closer together"}}, {"energy_eV": 30, "distance_Å": {"r²SCAN": 1.196, "LDA": 1.182, "PBE0": 1.206, "ωB97M-V": 1.21, "Hartree–Fock": 1.248, "MP2": 1.203, "CCSD(T)": 1.211, "ZBL": 1.384, "Kr–C": 1.378, "Molière": 1.453}, "formulas'_errors_in_%_of_r²SCAN's_distance": {"ZBL": 15.7, "Kr–C": 15.3, "Molière": 21.5}, "of_the_methods_but_Hartree–Fock": {"spread_in_%_of_r²SCAN's_distance": 2.5, "against_ZBL": "all stop the atoms closer together"}}, {"energy_eV": 100, "distance_Å": {"r²SCAN": 0.942, "LDA": 0.937, "PBE0": 0.944, "ωB97M-V": 0.945, "Hartree–Fock": 0.957, "MP2": 0.943, "CCSD(T)": 0.946, "ZBL": 1.051, "Kr–C": 1.058, "Molière": 1.138}, "formulas'_errors_in_%_of_r²SCAN's_distance": {"ZBL": 11.6, "Kr–C": 12.3, "Molière": 20.9}, "of_the_methods_but_Hartree–Fock": {"spread_in_%_of_r²SCAN's_distance": 0.9, "against_ZBL": "all stop the atoms closer together"}}, {"energy_eV": 300, "distance_Å": {"r²SCAN": 0.723, "LDA": 0.721, "PBE0": 0.723, "ωB97M-V": 0.724, "Hartree–Fock": 0.725, "MP2": 0.724, "CCSD(T)": 0.724, "ZBL": 0.789, "Kr–C": 0.796, "Molière": 0.867}, "formulas'_errors_in_%_of_r²SCAN's_distance": {"ZBL": 9.2, "Kr–C": 10.2, "Molière": 19.9}, "of_the_methods_but_Hartree–Fock": {"spread_in_%_of_r²SCAN's_distance": 0.4, "against_ZBL": "all stop the atoms closer together"}}, {"energy_eV": 1000, "distance_Å": {"r²SCAN": 0.523, "LDA": 0.522, "PBE0": 0.523, "ωB97M-V": 0.523, "Hartree–Fock": 0.523, "MP2": 0.523, "CCSD(T)": 0.523, "ZBL": 0.548, "Kr–C": 0.554, "Molière": 0.597}, "formulas'_errors_in_%_of_r²SCAN's_distance": {"ZBL": 4.8, "Kr–C": 6.0, "Molière": 14.2}, "of_the_methods_but_Hartree–Fock": {"spread_in_%_of_r²SCAN's_distance": 0.2, "against_ZBL": "all stop the atoms closer together"}}, {"energy_eV": 3000, "distance_Å": {"r²SCAN": 0.3696, "LDA": 0.3691, "PBE0": 0.3695, "ωB97M-V": 0.3697, "Hartree–Fock": 0.3699, "MP2": 0.3698, "CCSD(T)": 0.3698, "ZBL": 0.3718, "Kr–C": 0.3757, "Molière": 0.3889}, "formulas'_errors_in_%_of_r²SCAN's_distance": {"ZBL": 0.6, "Kr–C": 1.7, "Molière": 5.2}, "of_the_methods_but_Hartree–Fock": {"spread_in_%_of_r²SCAN's_distance": 0.2, "against_ZBL": "all stop the atoms closer together"}}]}, "momentum_transfer_cross_section": {"about": "The classical scattering integral of 1 − cos θ over the impact area, at that energy in the centre-of-mass frame, by our own quadrature. A calculated curve counts only where it's positive, so the pair's attraction is left out. The nuclear stopping is the energy that the moving atom loses to one at rest, integrated over the impact area, and so is that area times half its loss in a head-on collision. It's for the elements' mean masses, and leaves out electronic stopping.", "values": [{"energy_eV": 100, "area_Å²": {"r²SCAN": 3.26, "LDA": 3.21, "PBE0": 3.28, "ωB97M-V": 3.29, "MP2": 3.25, "CCSD(T)": 3.3, "ZBL": 4.11, "Kr–C": 4.15, "Molière": 4.74}, "formulas'_errors_in_%_of_r²SCAN's_area": {"ZBL": 26.1, "Kr–C": 27.4, "Molière": 45.4}, "nuclear_stopping": {"Mn on Cu": {"energy_in_the_laboratory_eV": 186, "eV_Å²": {"r²SCAN": 302.0, "ZBL": 381.0}}, "Cu on Mn": {"energy_in_the_laboratory_eV": 216, "eV_Å²": {"r²SCAN": 350.0, "ZBL": 441.0}}}}, {"energy_eV": 300, "area_Å²": {"r²SCAN": 1.98, "LDA": 1.97, "PBE0": 1.98, "ωB97M-V": 1.99, "MP2": 1.98, "CCSD(T)": 1.99, "ZBL": 2.39, "Kr–C": 2.43, "Molière": 2.87}, "formulas'_errors_in_%_of_r²SCAN's_area": {"ZBL": 20.5, "Kr–C": 22.8, "Molière": 44.6}, "nuclear_stopping": {"Mn on Cu": {"energy_in_the_laboratory_eV": 559, "eV_Å²": {"r²SCAN": 552.0, "ZBL": 665.0}}, "Cu on Mn": {"energy_in_the_laboratory_eV": 647, "eV_Å²": {"r²SCAN": 638.0, "ZBL": 769.0}}}}, {"energy_eV": 1000, "area_Å²": {"r²SCAN": 1.06, "LDA": 1.05, "PBE0": 1.06, "ωB97M-V": 1.06, "MP2": 1.06, "CCSD(T)": 1.06, "ZBL": 1.2, "Kr–C": 1.23, "Molière": 1.45}, "formulas'_errors_in_%_of_r²SCAN's_area": {"ZBL": 13.9, "Kr–C": 16.4, "Molière": 37.4}, "nuclear_stopping": {"Mn on Cu": {"energy_in_the_laboratory_eV": 1865, "eV_Å²": {"r²SCAN": 980.0, "ZBL": 1120.0}}, "Cu on Mn": {"energy_in_the_laboratory_eV": 2157, "eV_Å²": {"r²SCAN": 1130.0, "ZBL": 1290.0}}}}, {"energy_eV": 3000, "area_Å²": {"r²SCAN": 0.56, "LDA": 0.559, "PBE0": 0.56, "ωB97M-V": 0.56, "MP2": 0.56, "CCSD(T)": 0.56, "ZBL": 0.583, "Kr–C": 0.596, "Molière": 0.668}, "formulas'_errors_in_%_of_r²SCAN's_area": {"ZBL": 4.1, "Kr–C": 6.5, "Molière": 19.3}, "nuclear_stopping": {"Mn on Cu": {"energy_in_the_laboratory_eV": 5594, "eV_Å²": {"r²SCAN": 1560.0, "ZBL": 1620.0}}, "Cu on Mn": {"energy_in_the_laboratory_eV": 6470, "eV_Å²": {"r²SCAN": 1800.0, "ZBL": 1880.0}}}}]}, "electronic_states": {"about": "In r²SCAN. The screening is the energy as a share of the bare nuclei's repulsion. The spin is the excess of electrons with one spin over those with the other, or 2S. Where S² is well over S(S + 1), the determinant mixes several spin states, and its spin needn't be the true ground state's. Other methods' spins are given where their lowest configuration's differs. A dipole is positive if the second atom's end is. The next configuration's energy is over the lowest's, and is given only where one that was run lies within 1 eV. It has to differ in its numbers of σ, π, δ or φ electrons, or of doubly filled orbitals.", "values": [{"distance_Å": 0.25, "screening": 0.187, "electrons": "23 σ, 24 π, 7 δ", "spin": 2, "S²": 2.01, "highest_filled_level_eV": -6.53, "dipole_D": -0.64, "next_configuration_eV": 0.69, "starts_tried": 13}, {"distance_Å": 0.3, "screening": 0.145, "electrons": "23 σ, 24 π, 7 δ", "spin": 2, "S²": 2.04, "highest_filled_level_eV": -4.2, "dipole_D": -0.19, "next_configuration_eV": 0.23, "starts_tried": 19}, {"distance_Å": 0.35, "screening": 0.115, "electrons": "23 σ, 24 π, 7 δ", "spin": 2, "S²": 2.01, "highest_filled_level_eV": -4.01, "dipole_D": -2.07, "starts_tried": 17}, {"distance_Å": 0.4, "screening": 0.0932, "electrons": "24 σ, 24 π, 6 δ", "spin": 2, "S²": 2.02, "highest_filled_level_eV": -6.35, "dipole_D": -3.81, "starts_tried": 21}, {"distance_Å": 0.45, "screening": 0.0721, "electrons": "24 σ, 24 π, 6 δ", "spin": 2, "S²": 2.01, "highest_filled_level_eV": -5.29, "dipole_D": -2.29, "next_configuration_eV": 0.51, "starts_tried": 20}, {"distance_Å": 0.5, "screening": 0.056, "electrons": "24 σ, 23 π, 7 δ", "spin": 2, "S²": 2.49, "highest_filled_level_eV": -4.57, "dipole_D": -1.69, "spin_in_other_methods": {"Hartree–Fock": 4, "MP2": 4}, "next_configuration_eV": 0.17, "starts_tried": 26}, {"distance_Å": 0.6, "screening": 0.0349, "electrons": "24 σ, 22 π, 8 δ", "spin": 2, "S²": 2.03, "highest_filled_level_eV": -2.56, "dipole_D": -2.14, "spin_in_other_methods": {"Hartree–Fock": 4}, "next_configuration_eV": 0.08, "starts_tried": 20}, {"distance_Å": 0.7, "screening": 0.0228, "electrons": "24 σ, 22 π, 8 δ", "spin": 2, "S²": 2.02, "highest_filled_level_eV": -4.35, "dipole_D": -2.84, "starts_tried": 23}, {"distance_Å": 0.8, "screening": 0.0154, "electrons": "24 σ, 22 π, 8 δ", "spin": 2, "S²": 2.02, "highest_filled_level_eV": -4.39, "dipole_D": -3.29, "next_configuration_eV": 0.83, "starts_tried": 22}, {"distance_Å": 0.9, "screening": 0.0106, "electrons": "24 σ, 22 π, 8 δ", "spin": 2, "S²": 2.02, "highest_filled_level_eV": -4.33, "dipole_D": -3.63, "next_configuration_eV": 0.61, "starts_tried": 21}, {"distance_Å": 1.0, "screening": 0.00723, "electrons": "24 σ, 22 π, 8 δ", "spin": 2, "S²": 2.05, "highest_filled_level_eV": -4.15, "dipole_D": -3.57, "next_configuration_eV": 0.58, "starts_tried": 20}, {"distance_Å": 1.1, "screening": 0.00496, "electrons": "24 σ, 22 π, 8 δ", "spin": 2, "S²": 2.06, "highest_filled_level_eV": -3.73, "dipole_D": -3.25, "spin_in_other_methods": {"Hartree–Fock": 4, "MP2": 0}, "next_configuration_eV": 0.21, "starts_tried": 24}, {"distance_Å": 1.2, "screening": 0.00338, "electrons": "25 σ, 22 π, 7 δ", "spin": 4, "S²": 6.01, "highest_filled_level_eV": -3.99, "dipole_D": -0.52, "spin_in_other_methods": {"LDA": 2, "MP2": 2}, "next_configuration_eV": 0.36, "starts_tried": 20}, {"distance_Å": 1.3, "screening": 0.00231, "electrons": "25 σ, 22 π, 7 δ", "spin": 4, "S²": 6.02, "highest_filled_level_eV": -3.89, "dipole_D": -0.82, "spin_in_other_methods": {"Hartree–Fock": 6}, "next_configuration_eV": 0.34, "starts_tried": 28}, {"distance_Å": 1.4, "screening": 0.00151, "electrons": "26 σ, 22 π, 6 δ", "spin": 6, "S²": 12.02, "highest_filled_level_eV": -3.79, "dipole_D": -0.37, "next_configuration_eV": 0.39, "starts_tried": 20}, {"distance_Å": 1.5, "screening": 0.000934, "electrons": "26 σ, 22 π, 6 δ", "spin": 6, "S²": 12.03, "highest_filled_level_eV": -3.86, "dipole_D": -0.46, "next_configuration_eV": 0.54, "starts_tried": 18}, {"distance_Å": 1.6, "screening": 0.000524, "electrons": "26 σ, 22 π, 6 δ", "spin": 6, "S²": 12.03, "highest_filled_level_eV": -3.92, "dipole_D": -0.56, "next_configuration_eV": 0.66, "starts_tried": 16}, {"distance_Å": 1.8, "screening": 1.78e-05, "electrons": "26 σ, 22 π, 6 δ", "spin": 6, "S²": 12.04, "highest_filled_level_eV": -4.03, "dipole_D": -0.76, "next_configuration_eV": 0.88, "starts_tried": 16}, {"distance_Å": 2.0, "screening": -0.000243, "electrons": "26 σ, 22 π, 6 δ", "spin": 6, "S²": 12.04, "highest_filled_level_eV": -4.13, "dipole_D": -0.99, "starts_tried": 17}, {"distance_Å": 2.2, "screening": -0.000367, "electrons": "26 σ, 22 π, 6 δ", "spin": 6, "S²": 12.04, "highest_filled_level_eV": -4.21, "dipole_D": -1.27, "starts_tried": 18}]}, "convergence_with_the_basis": [{"distance_Å": 0.35, "r²SCAN_eV": {"double_zeta": 3508.7, "triple_zeta": 3440.9, "quadruple_zeta": 3437.8}, "triple_over_quadruple_in_%": 0.1}, {"distance_Å": 0.7, "r²SCAN_eV": {"double_zeta": 347.5, "triple_zeta": 339.6, "quadruple_zeta": 338.9}, "triple_over_quadruple_in_%": 0.2}, {"distance_Å": 1.2, "r²SCAN_eV": {"double_zeta": 29.85, "triple_zeta": 29.4, "quadruple_zeta": 29.34}, "triple_over_quadruple_in_%": 0.2}, {"distance_Å": 1.6, "r²SCAN_eV": {"double_zeta": 3.457, "triple_zeta": 3.418, "quadruple_zeta": 3.401}, "triple_over_quadruple_in_%": 0.5}], "against_VASP": {"about": "How close VASP's PAW files can come. These are other runs than those above: r²SCAN without spin and with Fermi smearing of 0.3 eV, for the pair and its atoms, so that both codes treat spin and occupations alike. The values are free energies. VASP had its PBE-made files, a cubic box of 11 Å and the stated cutoff. Its error is against PySCF with all electrons, and includes those of its frozen cores, its overlapping spheres, its cutoff and its box, and that of PySCF's basis. The box's reached 3.5% in tests with Cs, at 3 eV. VASP's error is given as a percentage only where the all-electron repulsion is over 3 eV. A null is a run that didn't converge or finish, as VASP's may not where its spheres overlap far.", "values": [{"distance_Å": 0.9, "all_electrons_eV": 118.0, "VASP_eV": {"Mn and Cu at 400 eV": 52.77, "Mn_pv and Cu_pv at 400 eV": 122.1, "Mn_sv_GW and Cu_sv_GW at 900 eV": 166.4}, "error_in_%": {"Mn and Cu at 400 eV": -55.3, "Mn_pv and Cu_pv at 400 eV": 3.5, "Mn_sv_GW and Cu_sv_GW at 900 eV": 41.0}}, {"distance_Å": 1.0, "all_electrons_eV": 70.8, "VASP_eV": {"Mn and Cu at 400 eV": 28.48, "Mn_pv and Cu_pv at 400 eV": 66.16, "Mn_sv_GW and Cu_sv_GW at 900 eV": 87.88}, "error_in_%": {"Mn and Cu at 400 eV": -59.8, "Mn_pv and Cu_pv at 400 eV": -6.6, "Mn_sv_GW and Cu_sv_GW at 900 eV": 24.1}}, {"distance_Å": 1.1, "all_electrons_eV": 42.34, "VASP_eV": {"Mn and Cu at 400 eV": 16.28, "Mn_pv and Cu_pv at 400 eV": 38.75, "Mn_sv_GW and Cu_sv_GW at 900 eV": 47.86}, "error_in_%": {"Mn and Cu at 400 eV": -61.5, "Mn_pv and Cu_pv at 400 eV": -8.5, "Mn_sv_GW and Cu_sv_GW at 900 eV": 13.1}}, {"distance_Å": 1.2, "all_electrons_eV": 25.15, "VASP_eV": {"Mn and Cu at 400 eV": 10.25, "Mn_pv and Cu_pv at 400 eV": 24.48, "Mn_sv_GW and Cu_sv_GW at 900 eV": 26.73}, "error_in_%": {"Mn and Cu at 400 eV": -59.3, "Mn_pv and Cu_pv at 400 eV": -2.7, "Mn_sv_GW and Cu_sv_GW at 900 eV": 6.3}}, {"distance_Å": 1.3, "all_electrons_eV": 14.67, "VASP_eV": {"Mn and Cu at 400 eV": 7.002, "Mn_pv and Cu_pv at 400 eV": 15.92, "Mn_sv_GW and Cu_sv_GW at 900 eV": 15.07}, "error_in_%": {"Mn and Cu at 400 eV": -52.3, "Mn_pv and Cu_pv at 400 eV": 8.5, "Mn_sv_GW and Cu_sv_GW at 900 eV": 2.7}}, {"distance_Å": 1.4, "all_electrons_eV": 8.188, "VASP_eV": {"Mn and Cu at 400 eV": 4.782, "Mn_pv and Cu_pv at 400 eV": 9.829, "Mn_sv_GW and Cu_sv_GW at 900 eV": 8.307}, "error_in_%": {"Mn and Cu at 400 eV": -41.6, "Mn_pv and Cu_pv at 400 eV": 20.0, "Mn_sv_GW and Cu_sv_GW at 900 eV": 1.5}}, {"distance_Å": 1.5, "all_electrons_eV": 4.099, "VASP_eV": {"Mn and Cu at 400 eV": 2.869, "Mn_pv and Cu_pv at 400 eV": 5.313, "Mn_sv_GW and Cu_sv_GW at 900 eV": 4.154}, "error_in_%": {"Mn and Cu at 400 eV": -30.0, "Mn_pv and Cu_pv at 400 eV": 29.6, "Mn_sv_GW and Cu_sv_GW at 900 eV": 1.3}}, {"distance_Å": 1.6, "all_electrons_eV": 1.484, "VASP_eV": {"Mn and Cu at 400 eV": 1.134, "Mn_pv and Cu_pv at 400 eV": 2.123, "Mn_sv_GW and Cu_sv_GW at 900 eV": 1.512}}, {"distance_Å": 1.8, "all_electrons_eV": -1.241, "VASP_eV": {"Mn and Cu at 400 eV": -1.24, "Mn_pv and Cu_pv at 400 eV": -1.132, "Mn_sv_GW and Cu_sv_GW at 900 eV": -1.234}}, {"distance_Å": 2.0, "all_electrons_eV": -2.227, "VASP_eV": {"Mn and Cu at 400 eV": -2.208, "Mn_pv and Cu_pv at 400 eV": -2.2, "Mn_sv_GW and Cu_sv_GW at 900 eV": -2.224}}, {"distance_Å": 2.2, "all_electrons_eV": -2.426, "VASP_eV": {"Mn and Cu at 400 eV": -2.41, "Mn_pv and Cu_pv at 400 eV": -2.41, "Mn_sv_GW and Cu_sv_GW at 900 eV": -2.424}}]}, "notes_on_the_results": {"doubts": ["At 0.3, 0.5, 1, 1.1 Å a coupled-cluster amplitude is over 0.25, so one determinant describes the pair poorly, and MP2 and CCSD(T) are less sure there."]}, "run_times": ["a free atom's levels in PySCF, in r²SCAN and then Hartree–Fock, to choose its frozen core, 2 runs (1 atoms): 3 to 7 s each on 16 vCPUs (AMD EPYC).", "all-electron runs of a free atom in PySCF: a search of its configurations in r²SCAN, and then LDA, PBE0, ωB97M-V, Hartree–Fock, MP2 and CCSD(T), 2 runs (1 atoms): 32 to 37 s each on 16 vCPUs (AMD EPYC).", "all-electron runs of the pair at each distance in PySCF: a search of its configurations in r²SCAN, and then LDA, PBE0, ωB97M-V, Hartree–Fock, MP2 and CCSD(T) (2 atoms): 5,075 s on 32 vCPUs (AMD EPYC).", "a search of the pair's configurations, in all-electron Hartree–Fock in PySCF (2 atoms): 2,026 s on 16 vCPUs (Intel Xeon).", "all-electron runs of a free atom in PySCF, from each high-spin filling of its s and d orbitals: r²SCAN, LDA, PBE0, ωB97M-V, Hartree–Fock, MP2 and CCSD(T), 2 runs (1 atoms): 25 to 79 s each on 16 vCPUs (Intel Xeon).", "all-electron r²SCAN single points without spin in PySCF, of the pair and its atoms (2 atoms): 194 s on 16 vCPUs (Intel Xeon)."]}